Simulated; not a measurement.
{"formula": "K2PuSnS4", "space_group": "P2/m", "property": "magnetic ground state among collinear orders", "method": {"name": "r²SCAN+rVV10", "program": "dft", "known_error": "On compounds of Ce, Yb and the actinides in our tests, it told rightly whether a magnet has a net moment or is an antiferromagnet in 29 of 41, and gave moments to 30 of 43 that have no magnetic order."}, "notes": ["The moments are spins alone, and a site's is that within a sphere whose radius is about 0.4 of its atom's shortest bond.", "A label such as S2 counts that element's sites, in the structure's order.", "The values with spin–orbit coupling rest on a further run, with no atom moved and the spins started along c. All the others leave it out. A small change in an actinide's spin doesn't show that the coupling matters little.", "A partly filled 5f shell has several states in r²SCAN, and a calculation can end in one that is up to 0.1 eV per atom above the lowest, with another gap and another ranking of the magnetic orders.", "The moments on plutonium are the spins alone, without the orbital moment, which opposes the spin and is usually as large or larger. The real moments on plutonium, and their order, may be quite different, or they may vanish. With five 5f electrons plutonium's real moment is about 1 μB at most, and with six it is zero, so a larger spin here doesn't mean a larger real moment.", "The fillings of the 5f orbitals in these states weren't compared, so some of the difference between them may not be a coupling of the spins.", "r²SCAN puts the filled 5f levels of plutonium too high and the empty ones too low, so the real gap may be much wider than r²SCAN's."], "caution": "Some of these results are doubtful; see the notes after them.", "values": {"magnetic_order": "antiferromagnetic", "kind_of_order_is_decided_in_this_method": true, "net_moment_μB_per_formula_unit": 0.0, "site_moments_μB": {"Pu": [4.28, -4.28], "S2": [0.09, -0.09]}, "with_spin_orbit": {"sizes_of_spin_moments_μB": {"Pu": 4.05}}, "without_it_on_the_same_k_points": {"sizes_of_spin_moments_μB": {"Pu": 4.28}}, "list_of_orders": [{"order": "the ground state's order (spins opposed in all of the Pu–Pu pairs at 4.11 Å, all at 7.20 Å and all at 7.51 Å)", "energy_meV_per_magnetic_atom": -23}, {"order": "spins opposed in all of the Pu–Pu pairs at 4.11 Å, all at 7.20 Å and none at 7.51 Å", "energy_meV_per_magnetic_atom": -22}, {"order": "spins opposed in none of the Pu–Pu pairs at 4.11 Å, all at 7.20 Å and none at 7.51 Å", "energy_meV_per_magnetic_atom": -19.0}, {"order": "spins opposed in none of the Pu–Pu pairs at 4.11 Å, all at 7.20 Å and all at 7.51 Å", "energy_meV_per_magnetic_atom": -18.9}, {"order": "parallel spins", "energy_meV_per_magnetic_atom": 0}]}, "structure": {"cell": {"a": 7.19, "b": 4.1, "c": 7.513, "beta": 107.93}, "sites": [["K", "1a", 0, 0, 0], ["K", "1e", 0.5, 0.5, 0], ["Pu", "1f", 0, 0.5, 0.5], ["Sn", "1g", 0.5, 0, 0.5], ["S", "2m", 0.2263, 0, 0.703], ["S", "2n", 0.2506, 0.5, 0.2968]], "relaxed_in": "r²SCAN+rVV10", "starting_structure": "a calculated one from the Alexandria database"}, "ground_state": {"method": "r²SCAN+rVV10", "program": "dft", "energy_above_hull_meV_per_atom": 39}, "notes_on_the_results": {"notes": ["A run with spin–orbit coupling can settle in several states, so it was started both afresh and from the saved density of a run without the coupling. The start from the density gives the values with the coupling, since it ended 31 meV per Pu atom below the fresh start, which had a gap of 0.20 eV. These starts can't rule out a still lower state. Each run that read the density was on the DFT code, and its time includes a repeat of the run that saved it.", "By their coarse meshes of k-points, the list's energies can be several meV off.", "Spins are opposed in all of the Pu–Pu pairs at 4.10 Å. The spins form alternating (1 1 −1) layers, 3.4 Å apart.", "This is the lowest state found from eight collinear starts. The list's distances and energies, per Pu, are from rougher runs with fewer k-points, on the structure relaxed from parallel spins. With the two compared states relaxed and with the full k-points, this state lies 26 meV per Pu below parallel spins. The list leaves out further states, from −13.3 up."]}}